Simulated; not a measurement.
{"formula": "Li3CuO2F2", "space_group": "Cmmm", "property": "effective masses", "method": {"name": "r²SCAN without spin–orbit coupling or phonons, as the bare bands' conductivity masses, averaged over each edge's carriers at 300 K", "program": "The DFT code and BoltzTraP2 26.3.1", "known_error": "We have no test on the edges of a gap that may lie between d levels, whose masses depend strongly on the functional."}, "notes": ["A carrier's mass is the harmonic mean over directions.", "The distance to the next band is the least at one k-point, among the states within 0.1 eV of the edge.", "Values are capped at 50 mₑ. A heavier mass is only rough, and the interpolation's noise can make it far too light.", "Coordinates of k are in the reciprocal axes of the conventional cell.", "The remaining notes are on the crystal's structure and ground state.", "In our tests on oxides and fluorides of Cu or Ag that is beyond divalent, the gap in r²SCAN was typically 45 to 65% narrower than HSE06's, which may itself be too wide."], "caution": "Some of these results are doubtful; see the notes after them.", "values": {"electron_mass_mₑ": 2.9, "electron_masses_by_direction_mₑ": {"along c": 1.8, "along a": 2.2, "along b": "over 50"}, "electron_density_of_states_mass_mₑ": 11, "effective_density_of_conduction_states_at_300_K_per_cm3": 8.8e+20, "conduction_bottom_at": "near k = (0.47, 0.47, 0.31)", "distance_to_the_next_conduction_band_eV": "over 5", "hole_mass_mₑ": 2.9, "hole_masses_by_direction_mₑ": {"along c": 1.3, "along b": 5.6, "along a": 18}, "hole_density_of_states_mass_mₑ": 4.4, "effective_density_of_valence_states_at_300_K_per_cm3": 2.3e+20, "valence_top_at": "zone-boundary point k = (0, 1, 0.5)", "distance_to_the_next_valence_band_eV": 0.55}, "structure": {"cell": {"a": 5.614, "b": 8.971, "c": 2.73}, "sites": [["Li", "2a", 0, 0, 0], ["Li", "4f", 0.25, 0.25, 0.5], ["Cu", "2b", 0.5, 0, 0], ["O", "4h", 0.2824, 0, 0.5], ["F", "4i", 0, 0.223, 0]], "relaxed_in": "r²SCAN", "starting_structure": "a calculated one, made by putting other elements into a structure from the Materials Project or the Crystallography Open Database and relaxing it with the learned potential PET-OMat"}, "ground_state": {"method": "r²SCAN", "program": "dft", "energy_above_hull_meV_per_atom": 36, "magnetic_order": "none"}, "notes_on_the_results": {"notes": ["Electrons, whose edge lies at a point near k = (0.47, 0.47, 0.31): 1.80 mₑ along c, 2.16 along a and 140 along b, with a harmonic mean of 2.92. Their density-of-states mass, with all bands and valleys, is 10.7 mₑ. At the edge's own wavevector, the next band lies 8.63 eV higher. Among the states within 0.1 eV of the edge, that vertical distance falls to about 7.39 eV.", "The gap of these bands, 1.20 eV, is well under HSE06's with spin–orbit coupling, 2.97, but HSE06 can overstate the gaps of such compounds, so either may be the nearer."]}, "run_times": {"this_property": ["r²SCAN single point with band energies, 6 runs (8 atoms, 144 k-points): from 8 s (bands at 1 k-point) to 20 s (bands at 320 k-points) on 4 vCPUs (Intel Xeon), summing to 80 s.", "BoltzTraP2, band interpolation and Boltzmann transport (8 atoms, 2 bands, 659 irreducible k-points): 10 s on 4 vCPUs (AMD EPYC).", "Together these used 6.0 vCPU-minutes."]}}